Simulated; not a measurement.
{"formula": "GaN", "space_group": "Fm-3m", "property": "infrared spectrum", "method": {"name": "r²SCAN, from the harmonic vibrations at Γ and the Born charges", "program": "dft", "known_error": "In our tests of r²SCAN on 200 measured infrared and Raman lines of 41 crystals, half of the frequencies were within 1.6% and nine in ten within 7%, soft ones worst, but no intensity was compared with a measurement."}, "notes": ["By symmetry, the optical modes are T1u, seen in infrared spectra alone.", "The lines are at their harmonic, transverse frequencies. Stability away from Γ wasn't calculated. Intensities are areas, averaged over directions and for a mole of the formula as it's written. A relative one has the largest as 100. Only the main shares of the kinetic energy are given.", "The remaining notes are on the crystal's structure and ground state.", "A real form can lie above another if it is made at high pressure or temperature. DFT can also misrank two forms, as r²SCAN puts rutile above anatase, and hcp Co above bcc.", "The gap in r²SCAN is typically 20 to 30% too narrow, by our tests."], "structure": {"cell": {"a": 4.217}, "sites": [["Ga", "4a", 0, 0, 0], ["N", "4b", 0.5, 0.5, 0.5]], "relaxed_in": "r²SCAN", "starting_structure": "a calculated one from the Materials Project"}, "values": {"infrared_active_lines": 1, "strongest_line_cm-1": 251, "its_intensity_km_per_mol": 3170, "total_intensity_km_per_mol": 3170, "highest_polar_longitudinal_frequency_cm-1": 673, "lines": [{"frequency_cm-1": 251, "symmetry": "T1u", "relative_intensity": 100, "raman_active": false, "kinetic_energy": "N 83%, Ga 17%"}]}, "measured": ["Measured on GaN (P63mc): zone-centre LO phonon 744 cm⁻¹ (298 K).", "Measured on GaN (wurtzite, P63mc): zone-centre LO phonon 740 cm⁻¹ (single crystal, 298 K, E1, Raman scattering).", "Measured on GaN (wurtzite, P63mc): zone-centre LO phonon 735 cm⁻¹ (298 K)."], "ground_state": {"method": "r²SCAN", "program": "dft", "energy_above_hull_meV_per_atom": 475, "magnetic_order": "none"}, "notes_on_the_results": {"notes": ["The Born charges, as means over directions and each element's atoms, are 3.56 for Ga and −3.56 for N. A flat surface's strongest phonon polariton, at which the permittivity is −1, lies at 637 cm⁻¹.", "The remaining notes are on the crystal's structure and ground state.", "The crystal lies 475 meV per atom above another structure of this formula, one from the Materials Project in space group P6_3mc."]}, "run_times": {"this_property": ["r²SCAN DFPT Γ-point phonons, permittivity and Born charges with their ground state (2 atoms, 8×8×8 k-mesh, further k-points of its own for the field's response): 7 s on 4 vCPUs (Intel Xeon 6975P-C)."]}}